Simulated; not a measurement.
{"film": "amorphous In–Zn oxide (In:Zn = 2:1)", "defect": "an added H₂ molecule", "series": "H₂ molecules in amorphous In–Zn oxide (In:Zn = 2:1), from site to site", "method": "Plane-wave PAW DFT in our DFT code, at the one k-point (¼, ¼, ¼) and at the film's own fixed lattice. r²SCAN found the structures, with the middle of a smooth cutoff at 330 eV in the searches and then at 540 eV. HSE06, DD-PBE0 and HISS are single points at those structures, at 510 eV. DD-PBE0 has 1/ε∞ = 0.246 of exact exchange, by the film's calculated ε∞, and HISS is a double range-separated hybrid. An even number of electrons was relaxed without spin, and then tested for a lower magnetic state in r²SCAN, but in the hybrids only at saddles with a narrow gap. \"HSE06, relaxed\" is no single point, but has each structure converged again in HSE06. At each charge DFT relaxed starting structures about the site, and for a full shell that stayed there a learned potential proposed more. The lowest form at the site was taken, which needn't be the lowest in the cell. Where hops were searched, it then settled, step by step, into any lower minimum that it reaches with its electrons kept, either over less than 0.2 eV or, if that minimum is no hop away, by a way no higher than its lowest hop. Values are for the settled form unless they say otherwise. Only intact H₂ was searched, and a split pair may lie lower. Its turning is treated as a harmonic vibration, which is crude in a wide void. A formation energy has the Fermi level at the conduction edge, counts O from ½O₂ and H from ½H₂ at rest, and has Kumagai and Oba's correction for a charge's images. A level (q/q′) is the Fermi level at which those charges tie. Levels are counted from the same method's conduction edge in the perfect cell, with its atoms at rest, so a negative one is in the gap and a positive one in the band. That edge is at Γ, from a 2×2×2 mesh. Electrons that spread over more than a quarter of the atoms are the band's, and give no value. Atoms' shares and charges, lengths and harmonic wavenumbers are r²SCAN's. A free energy adds the ideal gas and three modes for each atom that comes or goes, and no other change in the film's vibrations or edges. To see whether the glass itself had relaxed, each full shell's form was undone, with any missing O put back in the best of up to 25 holes. A form one hop away wasn't, and may include such a gain. It's the end of one of the lowest few hops, and others may end lower. In, Ga and Zn count as bonded to O within 2.65, 2.35 and 2.5 Å, and to H within 2.45, 2.2 and 2.25. A bond to O is broken or made if it passes that by 0.15 Å on both sides. Coordinates are in Å from the O, the vacant site, the H or the middle of two H.", "film's_making": "The film is modelled by 8 cubic, periodic and stoichiometric cells of 168 atoms, with no surface and no hydrogen of their own. A learned potential cooled each from a melt, at 30 K/ps from 1,900 to 700 K, at no pressure. Most compositions were cooled more slowly, but those like this one then tend to crystallise. r²SCAN relaxed the cells to zero pressure, though a cube keeps a shear stress of about 1 GPa, and aged them: it put a vacancy (neutral, and +2) or a proton at each O, or a hydride beside each metal atom, relaxed, undid that and relaxed again, and kept any form that was over 0.04 eV lower with no O–O or metal–metal bond. A wider search can still find lower ones. A sputtered or ALD film isn't made so, and its structure may differ.", "known_errors": "At 34 sites r²SCAN's search was repeated with twice the effort and another seed. Of their 60 forms, 49 kept their energy within 0.05 eV. Seven came out lower, by up to 0.4 eV (about 30% of r²SCAN's gap), and four higher, by up to 0.75. Forms in five compositions were relaxed again in cells eight times as large, in r²SCAN at the lower cutoff and with no new search. Some bare vacancies then gave their electrons to the band, and fell by 0.4 to 1.5 eV (30% of r²SCAN's gap or more), so the small cell can hold forms that a film wouldn't. They were all three neutral ones whose filled level lay within 0.3 eV of the conduction edge, three of 13 from there to 0.7, and seven of nine at +1 within 0.6, but none of 13 deeper forms. With electrons kept at the defect, 39 levels moved by 0.05 eV (root mean square; 4% of that gap), and 81 formation energies by 0.06, but 20 others, in which more than five atoms move over 0.5 Å, by 0.18 (15%). At the same structures, 16 r²SCAN levels differed in VASP by 0.04 eV, and 40 formation energies by 0.07 (root mean squares; 3 and 5% of the gap). From each method's conduction edge, 29 levels lay on average 0.57 eV higher in r²SCAN than in the RPA with G₀W₀'s edge, and 0.40 higher in HSE06 (19 and 14% of G₀W₀'s gap). DD-PBE0's and HISS's differed from the RPA's by 2 and 5% of it (root mean squares), though their gaps are 17% wider.", "lab_check": "We found no measured energy of H₂ in such a film, so that is unchecked. In crystalline ZnO, r²SCAN's harmonic H–H stretch was 1.4% under the one that measured lines imply.", "cell": {"atoms": "In48 Zn24 O96", "side_Å": 13.08, "film's_density_g/cm³": 6.48}, "site": "cell 8, site 117, an O that was chosen beside its cell's widest void", "cell's_gap_eV": {"r²SCAN": 0.83, "HSE06": 1.89, "DD-PBE0": 2.54, "HISS": 2.77, "HSE06, relaxed": 1.99}, "charges": [{"charge": "0", "starting_structures": "33, of which 3 went to another place or bonding", "hydrogen_is": "H₂", "hydrogen": [{"nearest_O_Å": 2.327, "other_H_Å": 0.751, "Bader_charge_e": -0.08}, {"nearest_O_Å": 2.052, "other_H_Å": 0.751, "Bader_charge_e": 0.04}], "from_the_chosen_site_Å": 2.18, "film's_change": {"furthest_move": "O by 0.22 Å"}, "atoms_within_3.5_Å_xyz": "H 0.25 0.13 0.25; H -0.25 -0.13 -0.25; O -1.60 -0.08 -1.79; O 1.82 -0.75 1.72; O 0.92 2.43 0.81; O -1.65 -2.14 0.46; Zn 1.28 1.04 2.21; O 0.84 -2.12 -1.74; In -1.47 -1.00 2.27; In -1.02 1.87 -1.99; In 2.43 -1.72 -0.22; O -0.58 0.82 2.81; O 1.10 1.92 -2.24; In 2.47 2.03 -0.44; O -2.95 0.36 1.34; O 3.08 0.08 -1.23; In -1.80 2.23 1.67; O -1.82 2.78 -0.32; In -0.59 -1.37 -3.05; In -3.33 -0.55 -0.60", "H's_wavenumbers_cm⁻¹": [4217, 626, 609, 525, 298, 284], "formation_energy_eV": {"r²SCAN": 0.26, "HSE06": 0.38, "DD-PBE0": 0.37, "HISS": 0.31, "HSE06, relaxed": 0.38}, "to_add_for_a_free_energy_eV": {"for its H, against 0.05 bar of H₂": {"100 °C": 0.61, "250 °C": 0.82, "400 °C": 1.03}}}], "note_on_the_runs": "A run of rough relaxations has up to four, with the time of all and the steps of the longest.", "run_times": ["rough r²SCAN relaxations of a search, in our DFT code, 10 runs (168 to 170 atoms): 63 to 770 s each on 4 vCPUs (AMD EPYC).", "relaxations with a learned potential, and not DFT (170 atoms): 8 s on one shared H100.", "rough r²SCAN relaxations of a search, in our DFT code (168 atoms): 36 s on 8 vCPUs (AMD EPYC).", "r²SCAN relaxation and single point, in our DFT code, 2 runs (168 to 170 atoms): 260 to 266 s each on 8 vCPUs (AMD EPYC).", "single points in HSE06, DD-PBE0, HISS, with the search for lower states, in our DFT code, 2 runs (168 to 170 atoms): 51 to 52 s each on one H200.", "HSE06 relaxation and single point, in our DFT code, 2 runs (168 to 170 atoms): 20 to 22 s each on one H200.", "r²SCAN force constants by finite differences, in our DFT code (170 atoms): 392 s on 8 vCPUs (AMD EPYC).", "the molecule H₂ in each method, in our DFT code (2 atoms): 141 s on 8 vCPUs (AMD EPYC).", "single points in r²SCAN, HSE06, DD-PBE0, HISS, with the search for lower states, in our DFT code (168 atoms): 125 s on one H200.", "single points in HSE06, with the search for lower states, in our DFT code (168 atoms): 38 s on one H200."]}